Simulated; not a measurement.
{"material": "amorphous As₂₉Se₃₈Te₃₃", "nominal_atomic_percent": {"As": 29.0, "Se": 38.0, "Te": 33.0}, "how_its_cells_were_made": "A learned potential (a NEP) cooled 6 melts of about 100 atoms (starting temperature 1200 K) at 0.7 K/ps, under 0.3 GPa, and another, PET-MAD, annealed them. VASP, in r²SCAN+rVV10 without spin, then relaxed each glass's atoms and volume at 0 K. The melts were cooled under a load, which was chosen to bring six trial glasses near their measured densities. So fast a quench leaves more disorder than a real glass has, and the composition may really crystallise or unmix.", "cell": "Number 3 of 6. One cell's values scatter about the glass's.", "atoms_in_the_cell": {"As": 28, "Se": 37, "Te": 32}, "structure": {"method": "A learned potential's quench, last relaxed in r²SCAN+rVV10 by our DFT code.", "cubic_cell_side_angstrom": 14.467, "positions_angstrom": {"As": [[7.24, 14.28, 1.06], [2.08, 9.25, 0.25], [13.64, 14.0, 13.1], [3.39, 7.51, 6.66], [8.46, 13.62, 11.94], [12.27, 6.98, 4.53], [3.68, 7.65, 11.7], [7.81, 9.84, 11.13], [10.07, 6.79, 13.15], [9.09, 0.1, 6.3], [11.72, 12.5, 5.47], [14.2, 12.49, 8.32], [9.49, 8.82, 4.92], [8.81, 2.47, 3.46], [4.94, 2.86, 2.28], [9.73, 11.2, 14.22], [12.8, 10.71, 4.24], [0.01, 11.8, 10.73], [13.71, 1.09, 8.96], [14.42, 6.84, 11.7], [0.89, 2.91, 9.52], [1.67, 4.6, 6.38], [5.73, 1.58, 8.9], [12.48, 12.15, 2.14], [3.2, 0.17, 0.94], [1.84, 0.72, 2.99], [3.96, 4.84, 8.99], [8.05, 11.58, 7.7]], "Se": [[12.64, 7.91, 10.51], [3.02, 9.18, 2.48], [9.13, 0.1, 3.85], [7.01, 11.81, 9.9], [4.75, 7.08, 8.64], [4.33, 1.97, 6.95], [3.71, 2.41, 0.27], [8.35, 2.37, 6.62], [6.19, 3.96, 8.86], [11.03, 5.14, 5.71], [0.41, 12.14, 1.77], [0.1, 4.5, 4.51], [3.71, 5.49, 5.37], [10.54, 7.74, 3.05], [3.09, 11.42, 14.14], [7.37, 5.43, 1.78], [11.92, 8.57, 6.25], [9.55, 8.91, 8.68], [6.82, 2.61, 4.84], [1.51, 8.64, 11.25], [3.68, 7.59, 14.12], [1.16, 6.76, 7.37], [4.98, 5.24, 2.01], [6.72, 10.67, 13.2], [6.97, 13.49, 6.68], [7.94, 2.14, 1.24], [0.66, 10.47, 7.29], [12.38, 12.65, 11.58], [0.12, 1.86, 1.72], [3.06, 2.58, 3.85], [5.12, 14.15, 2.37], [1.09, 13.81, 11.58], [12.84, 1.75, 12.44], [11.93, 10.48, 0.47], [10.04, 10.34, 11.96], [3.98, 1.35, 10.53], [9.07, 0.84, 10.41]], "Te": [[6.48, 9.67, 6.73], [13.37, 7.47, 14.12], [3.1, 10.6, 8.07], [13.62, 4.74, 8.6], [0.56, 3.0, 12.13], [2.89, 14.34, 6.89], [7.55, 6.35, 12.29], [7.07, 3.53, 12.62], [8.6, 5.96, 5.95], [4.6, 11.06, 5.33], [10.33, 4.64, 0.15], [9.6, 11.47, 4.34], [1.3, 5.75, 2.67], [12.01, 2.14, 5.4], [0.82, 11.63, 4.36], [6.13, 11.14, 2.82], [11.66, 2.73, 8.61], [7.07, 8.62, 3.45], [10.19, 13.84, 14.01], [9.7, 2.78, 12.26], [11.72, 11.74, 8.01], [0.03, 1.11, 6.37], [3.49, 5.0, 11.6], [6.32, 0.34, 13.11], [0.89, 8.38, 3.64], [13.14, 5.18, 1.09], [11.35, 5.76, 11.06], [8.55, 6.63, 8.62], [7.34, 7.73, 0.73], [12.4, 1.08, 2.81], [3.55, 13.37, 9.42], [4.4, 10.96, 12.07]]}}, "density": {"method": "The volume that VASP's r²SCAN+rVV10 gave after the learned potential's quench.", "known_error": "It was about 4% under the measured density in 32 chalcogenide glasses and films.", "g_per_cm3": 4.99}, "thermal_conductivity": {"method": "Calculated by the harmonic theory of Allen and Feldman, in r²SCAN+rVV10 without spin, by our plane-wave PAW DFT code. That relaxed the cell's atoms again at its volume, to 0.003 eV/Å, and found its force constants by perturbation theory, at 300 eV and Γ. They were interpolated to 4×4×4 wavevectors. The long-ranged forces of the Born charges are left out in this cell, where the filled and empty levels at that k-point, which may be a defect's, lie within 0.5 eV, and the levels there are smeared by 0.05 eV. A mode's diffusivity sums its couplings to the others by the heat flux, and we gave that sum's delta function a Gaussian's standard deviation of 0.32 meV, which is four spacings of the lower half of the modes. The modes have Bose–Einstein statistics, and the structure is frozen at every temperature. Anharmonicity, the long free paths of sound waves, any electrons' heat and a film's interfaces are left out.", "known_error": "It usually reads low, and it failed its check on changes. For about 35 chalcogenide glasses and films at room temperature, it gave a median of about 0.75 of the measured value, and 0.6 to 1.15 for eight in ten. Most bulk selenides read about 0.7, as did Ge₂Sb₂Te₅, the best-measured film, while one laboratory's films and two Te-rich glasses mostly read high. It followed the changes among bulk Ge–Ga–Se glasses, but among like tellurides it did worse than assuming none. Other temperatures are unchecked, and many such glasses soften or crystallise below 600 K.", "cautions": ["Some of these results are doubtful; see the notes after them."], "at_300_k_w_per_m_k": 0.138, "along_x_y_and_z_at_300_k_w_per_m_k": [0.135, 0.138, 0.14], "by_temperature_w_per_m_k": {"100 K": 0.129, "150 K": 0.134, "200 K": 0.136, "250 K": 0.137, "300 K": 0.138, "400 K": 0.138, "500 K": 0.138, "600 K": 0.139}, "notes_on_the_results": {"cautions": ["In this cell, some interpolated modes away from Γ are imaginary, and are left out."]}}, "run_times": ["r²SCAN+rVV10 relaxation, perturbation theory and Allen–Feldman sums in our DFT code (97 atoms): 1,316 s on 16 vCPUs (AMD EPYC)."]}